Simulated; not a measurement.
{"formula": "Mn4ZnC2P", "space_group": "P-6m2", "property": "relaxed structure and formation energy", "method": {"name": "r²SCAN", "program": "dft", "known_error": "On magnetic metals in our tests, it missed measured formation enthalpies by 0.08 eV per atom and volumes by 2% on average. Its competing phases and elements may have used any of our builds. Put on one zero, their energies agreed within 0.13 meV per atom in nine of ten, but about one magnetic run in fifty ended in another state."}, "notes": ["A learned potential took the relaxation's first steps, and DFT finished it. No distortion of lower symmetry was looked for, except any that an order of spins or orbitals brings, so the crystal may be unstable against one.", "The hull is built from a list of measured and predicted phases of these elements, in the same method. Most of those were relaxed by a learned potential and then loosely by DFT, which in a few left the potential's cell as it was.", "In our tests the cohesive energies of 22 transition metals missed by 0.4 eV per atom on average, and a compound carries its elements' errors in proportion.", "The states at the Fermi level are averaged over about 0.1 eV.", "A label such as Mn1 counts that element's sites, in the structure's order.", "Our list of phases has no other structure of this formula, so none was compared.", "r²SCAN can give a metal moments that are too large, or that the real one lacks, and can choose the wrong order."], "values": {"formation_energy_eV_per_atom": -0.136, "energy_above_hull_meV_per_atom": 123, "cohesive_energy_eV_per_atom": 4.26, "band_gap_eV": 0.0, "states_at_fermi_level_per_eV_per_atom": 0.19, "unenhanced_sommerfeld_coefficient_mJ_per_K2_per_mol_of_atoms": 0.44, "density_g_per_cm3": 6.43, "volume_Å3_per_atom": 10.98, "magnetic_order": "ferrimagnetic", "kind_of_order_is_decided_in_this_method": true, "net_moment_μB_per_formula_unit": 0.71, "dimensions_of_bonding": 3, "is_polar": false, "nearest_neighbours_Å": {"Mn–C": 1.93, "Mn–P": 2.35, "Mn–Zn": 2.7}, "neighbours": {"Mn1": "3 C at 2.08 Å, 3 P at 2.35 Å and 9 Mn (3 at 2.68 and 6 at 2.97 Å) [MnC₃P₃ octahedron, angles 79 to 95°]", "Mn2": "3 C at 1.93 Å, 9 Mn (3 at 2.68 and 6 at 2.97 Å) and 3 Zn at 2.70 Å", "Zn": "6 Mn at 2.70 Å and 6 Zn at 2.97 Å [anticuboctahedron]", "C": "6 Mn (3 at 1.93 and 3 at 2.08 Å)", "P": "6 Mn at 2.35 Å"}, "lowest_mixture_of_other_formulas": [{"formula": "Mn3ZnC", "space_group": "Pm-3m", "share_of_atoms": 0.391, "formation_energy_eV_per_atom": -0.117, "structure_is_from": "the Materials Project"}, {"formula": "Mn2P", "space_group": "Pnma", "share_of_atoms": 0.375, "formation_energy_eV_per_atom": -0.553, "structure_is_by_analogy": true}, {"formula": "C", "share_of_atoms": 0.172}, {"formula": "MnZn3", "space_group": "Pm-3m", "share_of_atoms": 0.062, "formation_energy_eV_per_atom": -0.101, "structure_is_from": "the Materials Project"}], "energy_above_that_mixture_meV_per_atom": 123}, "structure": {"cell": {"a": 2.972, "c": 11.487}, "sites": [["Mn", "2g", 0, 0, 0.3604], ["Mn", "2h", "1/3", "2/3", 0.181], ["Zn", "1a", 0, 0, 0], ["C", "2i", "2/3", "1/3", 0.2581], ["P", "1d", "1/3", "2/3", 0.5]], "relaxed_in": "r²SCAN", "before_relaxation": {"source": "a calculated one from the Open Quantum Materials Database", "space_group": "P-6m2", "cell": {"a": 2.936, "c": 11.557}, "sites": [["Mn", "2g", 0, 0, 0.3596], ["Mn", "2h", "1/3", "2/3", 0.1811], ["Zn", "1a", 0, 0, 0], ["C", "2i", "2/3", "1/3", 0.2611], ["P", "1d", "1/3", "2/3", 0.5]]}}, "notes_on_the_results": {"notes": ["Through its 3 C and 3 P, Mn1 shares a face with 1 Mn, edges with 9 Mn, and corners with 9 Mn (Mn–C/P–Mn 137 to 173°). Through its 3 C, Mn2 shares edges with 3 Mn, and corners with 9 Mn (Mn–C–Mn 101 to 173°). That count leaves out Zn.", "The formation energy is relative to antiferromagnetic δ-Mn (lower in r²SCAN than its usual form), hcp Zn, graphite and black P (measured enthalpies usually start from red P or else from white P, which lies higher).", "The Mn₂P in the mixture lies 18 meV per atom below a measured form, which is in space group P-62m (COD 1539073).", "Its electrons could fill whole bands, but these overlap the next by at least 0.78 eV."]}, "run_times": {"relaxation_and_ground_state": ["The learned potential PET-OMat, first guess at the structure, which DFT may not use (8 atoms): 13 s on 4 vCPUs (AMD EPYC).", "r²SCAN single point, 19 runs: from 10 s (8 atoms, 432 k-points, light settings) to 70 s (8 atoms, 1,445 k-points, spin-polarised) on 4 vCPUs (Intel Xeon), summing to 8.7 min.", "r²SCAN single point, 11 runs (16 atoms, spin-polarised): from 8 s (216 k-points, light settings) to 29 s (867 k-points) on 16 vCPUs, summing to 3.0 min.", "r²SCAN relaxation, 7 runs (spin-polarised): from 8 s (8 atoms, 676 k-points, 6 steps) to 40 s (16 atoms, 252 k-points, 6 steps) on 16 vCPUs, summing to 2.7 min.", "r²SCAN single point with band energies (8 atoms, 1,445 k-points, bands at 216 k-points, spin-polarised): 10 s on 16 vCPUs (AMD EPYC).", "Together these used 2.2 vCPU-hours."]}}